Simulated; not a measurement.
{"formula": "NaLaNb2O7", "space_group": "I-4m2", "property": "band gap", "method": {"name": "HSE06, without phonons or spin–orbit coupling, but for the values that name the coupling", "program": "dft", "known_error": "In our tests on 25 oxides of early transition metals to which it gave 2 to 4 eV, HSE06 missed the measured gap, mostly an edge of absorption, by 0.4 eV on average, and was usually too wide."}, "notes": ["Coordinates of k are in the reciprocal axes of the conventional cell."], "values": {"band_gap_eV": 3.07, "gap_type": "indirect", "valence_top_at": "zone-boundary point k = (0.5, 0.5, 0)", "conduction_bottom_at": "Γ", "least_direct_gap_eV": 3.33, "least_direct_gap_at": "Γ", "band_gap_with_spin_orbit_eV": 3.07}, "structure": {"cell": {"a": 3.889, "c": 21.342}, "sites": [["Na", "2a", 0, 0, 0], ["La", "2c", 0, 0.5, 0.25], ["Nb", "4f", 0, 0.5, 0.6432], ["O", "2d", 0, 0.5, 0.75], ["O", "4e", 0, 0, 0.1626], ["O", "4e", 0, 0, 0.3361], ["O", "4f", 0, 0.5, 0.56]], "relaxed_in": "r²SCAN", "starting_structure": "a calculated one from the Materials Project"}, "ground_state": {"method": "r²SCAN", "program": "dft", "energy_above_hull_meV_per_atom": 53, "band_gap_eV": 2.07, "magnetic_order": "none"}, "notes_on_the_results": {"notes": ["Spin–orbit coupling doesn't change the gap in r²SCAN on this structure, and so is taken not to change HSE06's."]}, "run_times": {"this_property": ["HSE06 single point with band energies (11 atoms, 72 k-points, bands at 1 k-point): 16 s on 16 vCPUs (Intel Xeon).", "r²SCAN+SOC single point with band energies (11 atoms, 72 k-points, with a search for the band edges over many further k-points): 10 s on 16 vCPUs (AMD EPYC).", "Together these used 6.9 vCPU-minutes.", "Of these, the runs added for a study of the band edges with spin–orbit coupling (methods run: r²SCAN+SOC) used 2.7 vCPU-minutes.", "A calculation may also rest on runs that weren't added for it."]}}